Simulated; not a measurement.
{"formula": "CoNi2Pt", "space_group": "Cm", "property": "orbital make-up of the electronic states", "method": {"name": "r²SCAN, with Löwdin's projections of the states", "program": "our DFT code", "known_error": "In our tests on 61 crystals, our DFT code and VASP agreed within 0.05 eV on a centre and 1 point on a share nine times in ten, but another choice of orbitals often changes a share by 10 to 60% of itself, and typically moves a centre by 0.1 eV, or by 0.3 for an early metal's d and 0.7 for a metal's p."}, "notes": ["Our DFT code projects the states on free atoms' orbitals, made orthogonal by Löwdin's method, and our own script averages over energy, so counts and shares are approximate.", "A shell's centre is the mean energy of the middle 80% of its filled states, over all its element's atoms, and its marks are the means around their 10% and 90% points. Its count includes its share of the bonds, so a formally empty shell has one too.", "Energies are from the Fermi level, and states are counted down to −12 eV. A shell may have gaps between its marks, so its centre is a mean and needn't be a level. Weight in a distant band can pull a mark far out, and the centre too.", "Densities of states are of both spins, and are converged to about 5%, except beside narrow peaks and in dips. Those at the Fermi level are averaged over about 0.1 eV, so beside a steep edge they take in its tail.", "The rest of the states lies in shells that aren't named, such as most elements' outer s, or in no orbital, as between the atoms. Most metals' empty p shells aren't projected on, so their neighbours' counts and shares take in part of that weight.", "These states are calculated without spin–orbit coupling, which would split Pt 5d.", "The remaining notes are on the crystal's structure and ground state.", "r²SCAN puts the magnetic metals Cr, Fe and Co too low in energy beside many of their compounds, so one that has been made can seem unstable, most of all where that element is among its competing phases.", "r²SCAN can give a metal moments that are too large, or that the real one lacks, and can choose the wrong order."], "caution": "The crystal's structure or ground state is in some doubt; see the notes after the results.", "structure": {"cell": {"a": 8.457, "b": 2.614, "c": 4.418, "beta": 100.3}, "sites": [["Co", "2a", 0, 0, 0], ["Ni", "2a", 0.2522, 0, 0.7582], ["Ni", "2a", 0.5043, 0, 0.5249], ["Pt", "2a", 0.7519, 0, 0.2604]], "relaxed_in": "r²SCAN", "starting_structure": "a calculated one from the Alexandria database"}, "values": {"filled_shells": {"Co 3d": {"electrons_per_atom": 7.7, "centre_eV": -2.68, "lower_mark_eV": -4.9, "upper_mark_eV": -0.7}, "Ni 3d": {"electrons_per_atom": 8.8, "centre_eV": -2.21, "lower_mark_eV": -4.4, "upper_mark_eV": -0.8}, "Pt 5d": {"electrons_per_atom": 9.0, "centre_eV": -4.15, "lower_mark_eV": -6.2, "upper_mark_eV": -1.2}}, "states_at_the_fermi_level_per_eV_per_atom": 0.99, "mean_states_per_eV_per_atom_in_ranges_from_the_fermi_level": {"−1.5 to 0 eV": 1.51, "−0.3 to 0 eV": 0.99, "0 to 0.3 eV": 0.92, "0 to 1.5 eV": 0.8}, "shares_at_the_fermi_level_percent": {"Ni 3d": 51, "Co 3d": 28, "Pt 5d": 12, "the rest": 9}, "states_at_the_fermi_level_per_eV_per_atom_of_its_element": {"Co 3d": 1.11, "Ni 3d": 1.01, "Pt 5d": 0.46}}, "ground_state": {"method": "r²SCAN", "program": "our DFT code", "energy_above_hull_meV_per_atom": 54, "magnetic_order": "ferromagnetic"}, "notes_on_the_results": {"notes": ["Within 1.5 eV of the Fermi level the density of states, per eV and atom and averaged over about 0.1 eV, is highest (2.60) at the lower end of that range. Within 1.5 eV of the Fermi level it is lowest (0.33) at the upper end of that range.", "The remaining notes are on the crystal's structure and ground state.", "Another structure of this formula, one from Alexandria in space group I-4m2, lies 35 meV per atom below the crystal."]}, "run_times": {"this_property": ["Our DFT code, r²SCAN single point with density of states (4 atoms, 1,568 k-points, 10,140-point k-mesh for the density of states, spin-polarised): 3.3 min on 16 vCPUs (Intel Xeon)."]}}